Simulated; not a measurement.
{"formula": "LaVO3", "space_group": "P2_1/c", "property": "lattice thermal conductivity", "of": {"temperature_K": 300}, "method": {"name": "the phonons' Boltzmann equation with three-phonon, four-phonon and isotope scattering but none by spins, and wave-like tunnelling between branches, on forces from r²SCAN+U", "program": "The DFT code, phono3py 4.13 and FourPhonon 1.3, with our own scripts for the force constants", "known_error": "Our test against measurement left out runs that failed such a check."}, "notes": ["The forces are those of the antiferromagnetic state that was calculated, at 0 K. Heat that the spins carry is left out, and so is their scattering of phonons. That scattering would lower the lattice's part, above all where the spins are disordered. In our test at 300 K, MnF₂, MnO and MnTe, and NiO and Fe₂O₃ with a U, came out at 0.7 to 1.4 times their measured conductivities, but Cr₂O₃ at 3.4 times.", "Wavevectors q are in the reciprocal axes of the conventional cell.", "The remaining notes are on the crystal's structure and ground state.", "In our tests on oxides, the gap in r²SCAN with a U missed measured ones by 0.5 eV on average, and was about as often too wide as too narrow.", "r²SCAN+U can choose the wrong magnetic order, or give one to a crystal that really has none.", "With a U, an order of the d orbitals can distort a crystal far more than it really does."], "caution": "Some of these results are doubtful; see the notes after them.", "structure": {"cell": {"a": 5.558, "b": 5.501, "c": 9.679, "beta": 124.84}, "sites": [["La", "4e", 0.2464, 0.0289, 0.7505], ["V", "2a", 0, 0, 0], ["V", "2d", 0.5, 0, 0.5], ["O", "4e", 0.1756, 0.2186, 0.4593], ["O", "4e", 0.2363, 0.7179, 0.4581], ["O", "4e", 0.3293, 0.0133, 0.2534]], "relaxed_in": "r²SCAN+U (U = 1 eV on V)", "starting_structure": "a measured one from the Crystallography Open Database"}, "values": {"conductivity_W_per_m_K": null}, "ground_state": {"method": "r²SCAN+U", "program": "dft", "energy_above_hull_meV_per_atom": 0, "magnetic_order": "antiferromagnetic"}, "notes_on_the_results": {"notes": ["The conductivity isn't settled, since the fitted force constants miss the cubic forces by 36.5%, where the limit is 25%. That is a failure of the fit, which in a magnet or a metal can come of the electrons changing their state as the atoms move.", "The solution itself came to 5.01 W/(m K), as a mean over directions. That and the figures below may be far off, and count as no values. The force constants were fitted to the forces in 70 randomly displaced supercells, with Born charges found by perturbation theory with PBEsol+U, on the crystal as relaxed in that.", "By direction, the solution came to 5.57 W/(m K) along a, 4.44 along b and 5.22 along c, and its principal values are 4.44, 5.03 and 5.57. The lowest lies along b.", "The heat capacity is 2.75 MJ/(m³ K). In displacements as large as classical thermal motion's, the cubic forces are 14% of the harmonic ones. The strongest bonds set that figure, which says little of a loosely held atom. Over all the modes, most of which carry little heat, the phonons' widths are on average 2.3% of their frequencies. Four-phonon collisions make 5% of the scattering of those that carry the heat.", "Half of the heat is carried by phonons below 57 cm⁻¹, and nine tenths below 255, in a spectrum that reaches 665. Half is carried by free paths of over 43 nm, in modes that hold 0.47% of the heat capacity. Half is carried by phonons that are faster than 3.0 km/s, and half by those that live longer than 12 ps. These medians follow whichever modes still carry the heat, so more scattering can raise them.", "By frequency, in steps of 50 cm⁻¹ from zero, the shares of the heat are 31, 45, 5, 3, 5, 3 and 2%, with 5% above 350. By branch, counted from the lowest at each wavevector, the first 6 carry 18, 29, 24, 2, 4 and 2%, and the other 54 together 22%.", "These are the 8 modes with the largest shares of the heat on this mesh of 405 wavevectors, each with its number of equivalent wavevectors, its frequency, speed and lifetime, and their joint share: branch 3 at q = (1/9, 0, 0), ×2, 54 cm⁻¹, 6.2 km/s, 39 ps, 5.4%; branch 3 at q = (1/9, 0, −1/5), ×2, 52 cm⁻¹, 6.5 km/s, 34 ps, 5.0%; branch 3 at q = (0, 0, 1/5), ×2, 53 cm⁻¹, 5.9 km/s, 24 ps, 3.1%; branch 2 at q = (0, 0, 1/5), ×2, 29 cm⁻¹, 3.4 km/s, 63 ps, 2.7%; branch 3 at q = (1/9, 1/9, −1/5), ×4, 63 cm⁻¹, 5.5 km/s, 14 ps, 2.6%; branch 3 at q = (1/9, 1/9, 0), ×4, 63 cm⁻¹, 5.4 km/s, 14 ps, 2.5%; branch 2 at q = (0, 1/9, 0), ×2, 23 cm⁻¹, 3.4 km/s, 60 ps, 2.2%; branch 2 at q = (1/9, 0, −1/5), ×2, 27 cm⁻¹, 3.5 km/s, 50 ps, 2.1%. The modes nearest Γ also stand for the longer waves that the mesh misses, so their shares, and those of the lowest frequencies, depend on the mesh.", "It would be 4% higher without four-phonon scattering, the same with one isotope of each element, and 1% lower by relaxation times, which treat every collision as resisting the flow. Tunnelling between modes gives 11% of it, or 0.55 W/(m K), which is left out of the shares of the heat above. Tunnelling isn't calculated again for any figure in grains, with one isotope or without four-phonon scattering. Our own correction for the longest sound waves, which phono3py's mesh samples poorly, gives 16% of the conductivity. In grains of 100 nm, whose walls scatter every phonon, it is 3.42 W/(m K), or 68% as much.", "A separate calculation of its harmonic spectrum, by frozen waves, found no imaginary mode at its own wavevectors.", "The remaining notes are on the crystal's structure and ground state.", "The crystal's structure is within 0.1 Å of space group Pnma.", "The crystal's relaxation began in space group Pnma with 20 atoms in the primitive cell, and didn't keep that symmetry.", "The lowest calculated mixture of competing phases rests on the fitted energy of V, with which that metal's compounds are usually off by 0.1 eV for each of its atoms, and seldom by over 0.3. Alloys and other metal-rich compounds of V are left out in r²SCAN+U, and one of them might lower the mixture."]}, "run_times": {"this_property": ["Drawing of randomly displaced supercells: 2 s on 4 vCPUs (AMD EPYC).", "r²SCAN+U single point, 70 runs (spin-polarised): from 2.0 min (60 atoms, 12 k-points) to 27 min (80 atoms, 12 k-points) on 16 vCPUs, summing to 11 h.", "r²SCAN+U single point, 4 runs (spin-polarised): from 11 min (80 atoms, 12 k-points) to 55 min (100 atoms, 2×2×2 k-mesh) on 32 vCPUs, summing to 1.8 h.", "r²SCAN+U single point, with its SCF unconverged, 4 runs (spin-polarised): from 22 min (80 atoms, 12 k-points) to 25 min (100 atoms, 6 k-points) on 16 vCPUs, summing to 95 min.", "PBEsol+U single point, 4 runs (20 atoms, spin-polarised): from 6 s (24 k-points, light settings) to 21 s (36 k-points) on 4 vCPUs (AMD EPYC), summing to 56 s.", "PBEsol+U search for the lowest filling of the orbitals, 2 runs (20 atoms, 12 k-points, spin-polarised, light settings): 6 to 51 s each on 4 vCPUs (AMD EPYC).", "PBEsol+U relaxation, 2 runs (20 atoms, spin-polarised): 80 s (150 k-points, 2 steps) and 93 s (36 k-points, 12 steps) on 16 vCPUs (AMD EPYC).", "PBEsol+U single point with band energies, 3 runs (20 atoms, 150 k-points, spin-polarised): from 30 s (bands at 144 k-points) to 50 s (bands at 75 k-points) on 16 vCPUs, summing to 2.1 min.", "PBEsol+U DFPT permittivity and Born charges with their ground state (20 atoms, 96 k-points, 384-point k-mesh for the field's response in a reduced basis, spin-polarised): 11 min on 32 vCPUs (Intel Xeon).", "phono3py and FourPhonon, phonon Boltzmann transport with three-phonon scattering and randomly sampled four-phonon processes, after a fit of force constants to given forces (20 atoms, 405 three-phonon q-points): 9.7 min on 16 vCPUs (AMD EPYC).", "Together these used 264 vCPU-hours."]}}